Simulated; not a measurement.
{"formula": "Mo6GaAl", "space_group": "Pm-3", "property": "electric field gradients and quadrupole couplings", "method": {"name": "r²SCAN", "program": "dft", "known_error": "In our tests on 74 crystals, 83 quadrupole couplings of various elements lay typically 10% from the measured ones, and within 25% four times in five, though small ones can be far off."}, "notes": ["The gradients are for atoms at rest. Vzz is the tensor's principal value of largest size. A coupling is the size of eQVzz/h, for the isotope's tabulated quadrupole moment Q (Stone, IAEA, INDC(NDS)-0833, 2021)."], "structure": {"cell": {"a": 4.942}, "sites": [["Mo", "6f", 0.2502, 0, 0.5], ["Ga", "1a", 0, 0, 0], ["Al", "1b", 0.5, 0.5, 0.5]], "relaxed_in": "r²SCAN", "starting_structure": "a calculated one from the Open Quantum Materials Database"}, "values": {"sites": {"Mo": {"Vzz_1e21_V_per_m2": 9.64, "asymmetry": 0.23, "Vzz_axis": "along ⟨100⟩ (towards a neighbouring Mo)", "isotope": "95Mo", "quadrupole_coupling_size_MHz": 5.13, "highest_NQR_line_MHz": 1.52}, "Ga": {"Vzz_1e21_V_per_m2": 0.0}, "Al": {"Vzz_1e21_V_per_m2": 0.0}}}, "ground_state": {"method": "r²SCAN", "program": "dft", "energy_above_hull_meV_per_atom": 0, "magnetic_order": "none"}, "notes_on_the_results": {"notes": ["By Löwdin's projections, Mo's d orbitals hold 5.32 electrons, and dxy + dx²−y² − (dxz + dyz)/2 − dz² is +0.04, with z along the axis of Vzz. These counts move charge from anions to cations, so they compare only between sites with like neighbours, and to about 0.03 electron. A positive imbalance makes Vzz more positive, but uneven p orbitals, which aren't counted, often outweigh it."]}, "run_times": {"this_property": ["r²SCAN single point with electric field gradients (8 atoms, 3,456 k-points): 8 s on 16 vCPUs (AMD EPYC).", "r²SCAN single point with electric field gradients (8 atoms, 1,458 k-points): 12 s on 4 vCPUs (AMD EPYC).", "r²SCAN single point (8 atoms, 686 k-points): 11 s on 4 vCPUs (AMD EPYC).", "Together these used 3.7 vCPU-minutes."]}}